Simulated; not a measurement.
{"formula": "Sc3Ni2Al7", "space_group": "R-3m", "property": "relaxed structure and formation energy", "method": {"name": "r²SCAN", "program": "dft", "known_error": "On alloys and other crystals with few anions or none in our tests, it missed measured formation enthalpies by 0.05 eV per atom and volumes by 1.5% on average. Its competing phases and elements may have used any of our builds. Put on one zero, their energies agreed within 0.13 meV per atom in nine of ten, but about one magnetic run in fifty ended in another state."}, "notes": ["A learned potential took the relaxation's first steps, and DFT finished it. No distortion of lower symmetry was looked for, except any that an order of spins or orbitals brings, so the crystal may be unstable against one.", "The hull is built from a list of measured and predicted phases of these elements, in the same method. Most of those were relaxed by a learned potential and then loosely by DFT, which in a few left the potential's cell as it was.", "In our tests the cohesive energies of 22 transition metals missed by 0.4 eV per atom on average, and a compound carries its elements' errors in proportion.", "The states at the Fermi level are averaged over about 0.1 eV.", "A label such as Sc1 counts that element's sites, in the structure's order.", "The formation energy is relative to hcp Sc (ferromagnetic in r²SCAN, unlike the real metal; the moments lower that metal by about 40 meV per Sc atom), ferromagnetic fcc Ni and fcc Al.", "Our list of phases has no other structure of this formula, so none was compared."], "values": {"formation_energy_eV_per_atom": -0.568, "energy_above_hull_meV_per_atom": 50, "cohesive_energy_eV_per_atom": 4.45, "band_gap_eV": 0.0, "states_at_fermi_level_per_eV_per_atom": 0.48, "unenhanced_sommerfeld_coefficient_mJ_per_K2_per_mol_of_atoms": 1.12, "density_g_per_cm3": 3.72, "volume_Å3_per_atom": 16.39, "magnetic_order": "none", "dimensions_of_bonding": 3, "is_polar": false, "nearest_neighbours_Å": {"Ni–Al": 2.42, "Al–Al": 2.6, "Sc–Ni": 3.04, "Sc–Al": 3.09}, "neighbours": {"Sc1": "6 Ni at 3.04 Å, 12 Al at 3.24 Å and 2 Sc at 3.56 Å", "Sc2": "12 Al (3 at 3.09, 6 at 3.12 and 3 at 3.13 Å) and 4 Sc (3 at 3.23 and 1 at 3.56 Å)", "Ni": "6 Al (3 at 2.42 and 3 at 2.44 Å), 3 Sc at 3.04 Å and 3 Ni at 3.04 Å", "Al1": "6 Al at 2.69 Å and 6 Sc at 3.09 Å [icosahedron]", "Al2": "2 Ni at 2.42 and 2.44 Å, 5 Al (2 at 2.60, 2 at 2.67 and 1 at 2.69 Å) and 5 Sc (2 at 3.12, 1 at 3.13 and 2 at 3.24 Å) [icosahedron]"}, "lowest_mixture_of_other_formulas": [{"formula": "ScNiAl2", "space_group": "Cmcm", "share_of_atoms": 0.667, "formation_energy_eV_per_atom": -0.686, "structure_is_from": "the Materials Project"}, {"formula": "ScAl3", "space_group": "Pm-3m", "share_of_atoms": 0.333, "formation_energy_eV_per_atom": -0.481, "structure_is_from": "the Materials Project"}], "energy_above_that_mixture_meV_per_atom": 50}, "structure": {"cell": {"a": 5.263, "c": 24.598}, "sites": [["Sc", "3a", 0, 0, 0], ["Sc", "6c", 0, 0, 0.1447], ["Ni", "6c", 0, 0, 0.3346], ["Al", "3b", 0, 0, 0.5], ["Al", "18h", 0.1644, 0.8356, 0.2565]], "relaxed_in": "r²SCAN", "before_relaxation": {"source": "a calculated one from the Alexandria database", "space_group": "R-3m", "cell": {"a": 5.295, "c": 24.721}, "sites": [["Sc", "3a", 0, 0, 0], ["Sc", "6c", 0, 0, 0.1448], ["Ni", "6c", 0, 0, 0.3347], ["Al", "3b", 0, 0, 0.5], ["Al", "18h", 0.1641, 0.8359, 0.256]]}}, "notes_on_the_results": {"notes": ["The relaxed crystal is itself among the listed phases, one from Alexandria.", "No lower state came from starting with parallel or opposed spins."]}, "run_times": {"relaxation_and_ground_state": ["The learned potential PET-OMat, first guess at the structure, which DFT may not use (12 atoms): 10 s on 4 vCPUs (Intel Xeon).", "r²SCAN single point, 8 runs (12 atoms): from 6 s (200 k-points, light settings) to 21 s (196 k-points, spin-polarised, light settings) on 4 vCPUs (AMD EPYC), summing to 1.7 min.", "r²SCAN single point, 4 runs (24 atoms, spin-polarised, light settings): from 10 s (98 k-points) to 18 s (100 k-points) on 16 vCPUs (AMD EPYC), summing to 59 s.", "r²SCAN relaxation, 2 runs (12 atoms): 9 s (196 k-points, 5 steps) and 10 s (500 k-points, 4 steps) on 16 vCPUs (AMD EPYC).", "r²SCAN single point with band energies (12 atoms, 256 k-points, bands at 150 k-points): 10 s on 16 vCPUs (AMD EPYC).", "Together these used 31 vCPU-minutes."]}}